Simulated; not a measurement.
{"formula": "Nb2P", "space_group": "Pnma", "property": "plasma frequency and Fermi velocity", "method": {"name": "r²SCAN", "program": "The DFT code and BoltzTraP2 26.3.1", "known_error": "In our tests on 28 metals, its plasma frequencies missed the measured ones by 13% in the median and were mostly too high, most of all in the magnets Fe and FeSn, at 1.7 and 2.6 times the measured."}, "notes": ["BoltzTraP2 interpolated the bands from 3500 irreducible k-points. The sums over the Fermi surface are at 300 K, without spin–orbit coupling. The plasma frequency is Drude's, unscreened. All electrons are taken to have one mean free path λ, which isn't calculated. Correlations that make electrons heavier are left out."], "caution": "The crystal's structure or ground state is in some doubt; see the notes after the results.", "values": {"plasma_frequency_eV": 4.27, "rms_fermi_velocity_1e5_m_per_s": 4.66, "resistivity_times_mean_free_path_1e-16_ohm_m2": 13.5, "lowest_plasma_frequency_eV": 3.83, "highest_plasma_frequency_eV": 4.98, "resistivity_times_mean_free_path_along_best_axis_1e-16_ohm_m2": 10.5, "resistivity_times_mean_free_path_along_worst_axis_1e-16_ohm_m2": 15.7}, "structure": {"cell": {"a": 6.671, "b": 3.457, "c": 8.247}, "sites": [["Nb", "4c", 0.0288, 0.25, 0.1704], ["Nb", "4c", 0.1479, 0.25, 0.5579], ["P", "4c", 0.2635, 0.25, 0.8515]], "relaxed_in": "r²SCAN", "starting_structure": "a calculated one from the Alexandria database"}, "ground_state": {"method": "r²SCAN", "program": "dft", "energy_above_hull_meV_per_atom": 56, "magnetic_order": "none"}, "notes_on_the_results": {"notes": ["The plasma frequency is 4.98 eV along a, 3.88 along c and 3.83 along b, with a root mean square of 4.27. On their own k-mesh, these sums have 0.51 states per eV and atom at the Fermi level.", "The resistivity times λ is 10.5 × 10⁻¹⁶ Ω m² along a, 15.6 along b and 15.7 along c, with a harmonic mean of 13.5.", "The remaining notes are on the crystal's structure and ground state.", "The crystal lies 56 meV per atom above another structure of this formula, one from the Materials Project in space group Pmma."]}, "run_times": {"this_property": ["r²SCAN single point with band energies, 11 runs (12 atoms, 240 k-points): from 7 s (bands at 75 k-points) to 33 s (bands at 1,167 k-points) on 16 vCPUs (Intel Xeon), summing to 3.4 min.", "BoltzTraP2, band interpolation and Boltzmann transport, 4 runs (12 atoms, 8 bands): from 3 s (75 irreducible k-points) to 8 s (1,260 irreducible k-points) on 4 vCPUs (Intel Xeon), summing to 18 s.", "BoltzTraP2, band interpolation and Boltzmann transport (12 atoms, 8 bands, 3,500 irreducible k-points): 35 s on 32 vCPUs (AMD EPYC).", "Together these used 75 vCPU-minutes."]}}